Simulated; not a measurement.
{"formula": "Sr2CaCu3O6", "space_group": "P4/mmm", "property": "plasma frequency and Fermi velocity", "method": {"name": "r²SCAN+U (U = 3 eV on Cu)", "program": "The DFT code and BoltzTraP2 26.3.1", "known_error": "In our tests on 28 metals, its plasma frequencies missed the measured ones by 13% in the median and were mostly too high, most of all in the magnets Fe and FeSn, at 1.7 and 2.6 times the measured."}, "notes": ["BoltzTraP2 interpolated the bands from 455 irreducible k-points. The sums over the Fermi surface are at 300 K, without spin–orbit coupling. The plasma frequency is Drude's, unscreened. All electrons are taken to have one mean free path λ, which isn't calculated. Correlations that make electrons heavier are left out.", "These figures depend on the U, and this method can leave a real Mott insulator metallic.", "These are the figures of the magnetic order that is given, and can change much with that order.", "The remaining notes are on the crystal's structure and ground state.", "r²SCAN+U can choose the wrong magnetic order, or give one to a crystal that really has none."], "caution": "Some of these results are doubtful; see the notes after them.", "structure": {"cell": {"a": 3.754, "c": 11.663}, "sites": [["Sr", "2g", 0, 0, 0.2971], ["Ca", "1a", 0, 0, 0], ["Cu", "1d", 0.5, 0.5, 0.5], ["Cu", "2h", 0.5, 0.5, 0.1462], ["O", "2h", 0.5, 0.5, 0.3463], ["O", "4i", 0, 0.5, 0.134]], "relaxed_in": "r²SCAN+U (U = 3 eV on Cu)", "starting_structure": "a calculated one from the Alexandria database"}, "values": {"plasma_frequency_eV": 2.12, "rms_fermi_velocity_1e5_m_per_s": 3.0, "resistivity_times_mean_free_path_1e-16_ohm_m2": 47.1, "lowest_plasma_frequency_eV": 0.04, "highest_plasma_frequency_eV": 2.59, "resistivity_times_mean_free_path_along_best_axis_1e-16_ohm_m2": 31.4, "resistivity_times_mean_free_path_along_worst_axis_1e-16_ohm_m2": null}, "ground_state": {"method": "r²SCAN+U", "program": "dft", "energy_above_hull_meV_per_atom": 90, "magnetic_order": "antiferromagnetic", "kind_of_order_is_decided_in_this_method": false}, "notes_on_the_results": {"notes": ["The plasma frequency is 2.59 eV in the ab plane and 0.04 along c, with a root mean square of 2.12. On their own k-mesh, these sums have 0.26 states per eV and atom at the Fermi level.", "The resistivity times λ is 31.4 × 10⁻¹⁶ Ω m² in the ab plane and 31000 along c, with a harmonic mean of 47.1. A product of over 999 isn't given as a value, since it is only rough, and the k-mesh's noise can make it far too low.", "A plasma frequency under 0.2 eV may be mostly the k-mesh's noise.", "The remaining notes are on the crystal's structure and ground state.", "The magnetic order is undecided, since the lowest states are too close to rank with confidence.", "The crystal comes out as a metal with its U, which suits insulators: a U favours moments, and an order of charges or orbitals that would open a gap can be missed."]}, "run_times": {"this_property": ["r²SCAN+U single point with band energies, 8 runs (24 atoms, 392 k-points, spin-polarised): from 52 s (bands at 42 k-points) to 2.4 min (bands at 320 k-points) on 16 vCPUs (AMD EPYC), summing to 13 min.", "BoltzTraP2, band interpolation and Boltzmann transport, 4 runs (24 atoms, 28 bands): from 9 s (42 irreducible k-points) to 15 s (455 irreducible k-points) on 4 vCPUs (Intel Xeon), summing to 46 s.", "Together these used 3.6 vCPU-hours."]}}